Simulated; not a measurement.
{"formula": "LaAgInGa2", "space_group": "I-4m2", "property": "relaxed structure and formation energy", "method": {"name": "r²SCAN", "program": "dft", "known_error": "On alloys and other crystals with few anions or none in our tests, it missed measured formation enthalpies by 0.05 eV per atom and volumes by 1.5% on average. Its competing phases and elements may have used one too. Put on one zero, their energies agreed within 0.13 meV per atom in nine of ten, but about one magnetic run in fifty ended in another state."}, "notes": ["A learned potential took the relaxation's first steps, and DFT finished it. No distortion of lower symmetry was looked for, except any that an order of spins or orbitals brings, so the crystal may be unstable against one.", "The hull is built from a list of measured and predicted phases of these elements, in the same method. Most of those were relaxed by a learned potential and then loosely by DFT, which in a few left the potential's cell as it was.", "In our tests the cohesive energies of 22 transition metals missed by 0.4 eV per atom on average, and a compound carries its elements' errors in proportion.", "The states at the Fermi level are averaged over about 0.1 eV.", "The formation energy is relative to double hcp La, fcc Ag, tetragonal In and α-Ga.", "Our list of phases has no other structure of this formula, so none was compared."], "values": {"formation_energy_eV_per_atom": -0.555, "energy_above_hull_meV_per_atom": 0, "cohesive_energy_eV_per_atom": 3.53, "band_gap_eV": 0.0, "states_at_fermi_level_per_eV_per_atom": 0.25, "unenhanced_sommerfeld_coefficient_mJ_per_K2_per_mol_of_atoms": 0.59, "density_g_per_cm3": 7.6, "volume_Å3_per_atom": 21.89, "magnetic_order": "none", "dimensions_of_bonding": 3, "is_polar": false, "nearest_neighbours_Å": {"Ga–Ga": 2.45, "Ag–Ga": 2.72, "In–Ga": 2.72, "La–Ga": 3.35}, "neighbours": {"La": "8 Ga at 3.35 Å, 4 Ag at 3.58 Å and 4 In at 3.58 Å", "Ag": "4 Ga at 2.72 Å, 4 In at 3.11 Å and 4 La at 3.58 Å [distorted cuboctahedron]", "In": "4 Ga at 2.72 Å, 4 Ag at 3.11 Å and 4 La at 3.58 Å [distorted cuboctahedron]", "Ga": "1 Ga at 2.45 Å, 2 Ag at 2.72 Å, 2 In at 2.72 Å and 4 La at 3.35 Å"}, "lowest_mixture_of_other_formulas": [{"formula": "LaAgGa3", "space_group": "I-4m2", "share_of_atoms": 0.524, "formation_energy_eV_per_atom": -0.572, "structure_is_by_analogy": true}, {"formula": "LaAg6In6", "space_group": "Immm", "share_of_atoms": 0.186, "formation_energy_eV_per_atom": -0.247, "structure_is_from": "Alexandria"}, {"formula": "La4AgIn12", "space_group": "Im-3m", "share_of_atoms": 0.162, "formation_energy_eV_per_atom": -0.562, "structure_is_from": "Alexandria"}, {"formula": "LaGa2", "space_group": "P6/mmm", "share_of_atoms": 0.129, "formation_energy_eV_per_atom": -0.819, "structure_is_from": "the Materials Project"}], "energy_above_that_mixture_meV_per_atom": -13}, "structure": {"cell": {"a": 4.402, "c": 11.296}, "sites": [["La", "2a", 0, 0, 0], ["Ag", "2c", 0, 0.5, 0.25], ["In", "2d", 0, 0.5, 0.75], ["Ga", "4e", 0, 0, 0.3915]], "relaxed_in": "r²SCAN", "before_relaxation": {"source": "a calculated one from the Alexandria database", "space_group": "I-4m2", "cell": {"a": 4.425, "c": 11.399}, "sites": [["La", "2a", 0, 0, 0], ["Ag", "2c", 0, 0.5, 0.25], ["In", "2d", 0, 0.5, 0.75], ["Ga", "4e", 0, 0, 0.3917]]}}, "notes_on_the_results": {"notes": ["The relaxed crystal is itself among the listed phases, one from Alexandria.", "No lower state came from starting with parallel spins."]}, "run_times": {"relaxation_and_ground_state": ["The learned potential PET-MAD, first guess at the structure, which DFT may not use (5 atoms): 16 s on 4 vCPUs (AMD EPYC).", "r²SCAN single point, 5 runs (5 atoms): from 7 s (288 k-points, light settings) to 14 s (864 k-points) on 4 vCPUs (AMD EPYC), summing to 55 s.", "r²SCAN relaxation (5 atoms, 400 k-points, 5 steps): 16 s on 4 vCPUs (AMD EPYC).", "r²SCAN single point with band energies (5 atoms, 400 k-points, bands at 184 k-points): 22 s on 4 vCPUs (AMD EPYC).", "Together these used 7.3 vCPU-minutes."]}}